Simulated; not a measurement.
{"formula": "MgGa2O4", "space_group": "Imma", "property": "spin–orbit splittings at the band edges", "method": {"name": "r²SCAN with spin–orbit coupling", "program": "dft", "known_error": "In our tests on 11 semiconductors with no atom heavier than tellurium, r²SCAN's split-off energies were typically 5% under the measured ones (in Carrier and Wei, arXiv:cond-mat/0403409), while its gaps are usually too narrow, and its spin splittings have had only one test against measurement (Sakano et al., arXiv:1205.3005)."}, "notes": ["The bands, and so the gap, were made self-consistent with spin–orbit coupling, with no atom moved.", "The crystal has an inversion, which with time reversal keeps every level twofold, so no band's spins are split.", "The remaining notes are on the crystal's structure and ground state.", "The gap in r²SCAN is typically 20 to 30% too narrow, by our tests."], "caution": "The crystal's structure or ground state is in some doubt; see the notes after the results.", "structure": {"cell": {"a": 5.814, "b": 5.898, "c": 8.241}, "sites": [["Mg", "4c", 0.25, 0.25, 0.25], ["Ga", "4a", 0, 0, 0], ["Ga", "4e", 0, 0.25, 0.6347], ["O", "8h", 0, 0.009, 0.2375], ["O", "8i", 0.2359, 0.25, 0.0003]], "relaxed_in": "r²SCAN", "starting_structure": "a calculated one from the Materials Project"}, "values": {"r²SCAN_gap_without_the_coupling_eV": 3.45, "r²SCAN_gap_with_the_coupling_eV": 3.45, "valence_top_at": "Γ", "conduction_bottom_at": "Γ", "valence_spin_splitting_meV": 0, "valence_spin_splitting_coefficient_α_eV_Å": 0, "conduction_spin_splitting_meV": 0, "conduction_spin_splitting_coefficient_α_eV_Å": 0}, "ground_state": {"method": "r²SCAN", "program": "dft", "energy_above_hull_meV_per_atom": 6, "magnetic_order": "none"}, "notes_on_the_results": {"notes": ["Without the coupling, neither edge is a threefold level that lies clear of the other bands, so no split-off energy is given.", "The remaining notes are on the crystal's structure and ground state.", "The crystal lies 6 meV per atom above another structure of this formula, one from OQMD in space group P4_122."]}, "run_times": {"this_property": ["r²SCAN+SOC single point with band energies (14 atoms, 4×4×4 k-mesh, with a search for the band edges over many further k-points): 6 s on 16 vCPUs (AMD EPYC)."]}}